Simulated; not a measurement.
{"formula": "HfRh2", "space_group": "Pnma", "property": "relaxed structure and formation energy", "method": {"name": "r²SCAN", "program": "dft", "known_error": "On alloys and other crystals with few anions or none in our tests, it missed measured formation enthalpies by 0.05 eV per atom and volumes by 1.5% on average. Its competing phases and elements may have used any of our builds. Put on one zero, their energies agreed within 0.13 meV per atom in nine of ten, but about one magnetic run in fifty ended in another state."}, "notes": ["A learned potential took the relaxation's first steps, and DFT finished it. No distortion of lower symmetry was looked for, except any that an order of spins or orbitals brings, so the crystal may be unstable against one.", "The values with spin–orbit coupling rest on a further run, with no atom moved. All the others leave it out.", "The hull is built from a list of measured and predicted phases of these elements, in the same method. Most of those were relaxed by a learned potential and then loosely by DFT, which in a few left the potential's cell as it was.", "In our tests the cohesive energies of 22 transition metals missed by 0.4 eV per atom on average, and a compound carries its elements' errors in proportion.", "The states at the Fermi level are averaged over about 0.1 eV.", "A label such as Rh1 counts that element's sites, in the structure's order.", "The formation energy is relative to hcp Hf and fcc Rh."], "structure": {"cell": {"a": 5.462, "b": 4.283, "c": 8.112}, "sites": [["Hf", "4c", 0.1844, 0.25, 0.1061], ["Rh", "4c", 0.0499, 0.25, 0.7738], ["Rh", "4c", 0.1702, 0.25, 0.4372]], "relaxed_in": "r²SCAN", "before_relaxation": {"source": "a calculated one from the Open Quantum Materials Database", "space_group": "Pnma", "cell": {"a": 5.497, "b": 4.306, "c": 8.127}, "sites": [["Hf", "4c", 0.1869, 0.25, 0.1055], ["Rh", "4c", 0.0468, 0.25, 0.7739], ["Rh", "4c", 0.1724, 0.25, 0.4366]]}}, "values": {"formation_energy_eV_per_atom": -0.871, "energy_above_hull_meV_per_atom": 19, "cohesive_energy_eV_per_atom": 6.62, "band_gap_eV": 0.0, "states_at_fermi_level_per_eV_per_atom": 0.55, "unenhanced_sommerfeld_coefficient_mJ_per_K2_per_mol_of_atoms": 1.31, "density_g_per_cm3": 13.45, "volume_Å3_per_atom": 15.81, "magnetic_order": "none", "formation_energy_with_spin_orbit_eV_per_atom": -0.874, "band_gap_with_spin_orbit_eV": 0.0, "states_at_fermi_level_with_spin_orbit_per_eV_per_atom": 0.55, "dimensions_of_bonding": 3, "is_polar": false, "nearest_neighbours_Å": {"Hf–Rh": 2.66}, "neighbours": {"Hf": "10 Rh at 2.66 to 2.92 Å and 2 Hf at 3.41 Å", "Rh1": "5 Hf (2 at 2.68, 1 at 2.79 and 2 at 2.92 Å) and 8 Rh at 2.76 to 3.13 Å", "Rh2": "5 Hf at 2.66 to 2.83 Å and 8 Rh at 2.81 to 3.13 Å"}, "lowest_mixture_of_other_formulas": [{"formula": "Hf3Rh5", "space_group": "Pbam", "share_of_atoms": 0.667, "formation_energy_eV_per_atom": -0.945, "structure_is_from": "the Materials Project"}, {"formula": "HfRh3", "space_group": "Pm-3m", "share_of_atoms": 0.333, "formation_energy_eV_per_atom": -0.779, "structure_is_from": "the Materials Project"}], "energy_above_that_mixture_meV_per_atom": 19}, "notes_on_the_results": {"notes": ["Another structure of this formula, one from Alexandria in space group Cmmm, lies 13 meV per atom below the crystal. That structure has a formation energy of −0.883 eV per atom and 15.7 Å³ per atom, and is listed with 6 atoms in its primitive cell. On its own mesh of k-points, that structure's gap is zero in r²SCAN.", "No lower state came from starting with parallel spins. The first, coarse run had moments, which died in the relaxation."]}, "run_times": {"relaxation_and_ground_state": ["The learned potential PET-MAD, first guess at the structure, which DFT may not use (12 atoms): 9 s on 4 vCPUs (AMD EPYC).", "r²SCAN single point, 4 runs (12 atoms): from 16 s (180 k-points, light settings) to 25 s (180 k-points, spin-polarised, light settings) on 4 vCPUs, summing to 85 s.", "r²SCAN single point (12 atoms, 480 k-points): 15 s on 16 vCPUs (Intel Xeon).", "r²SCAN relaxation, 2 runs (12 atoms, 210 k-points, spin-polarised, 6 steps): 25 to 37 s each on 16 vCPUs.", "r²SCAN single point with band energies (12 atoms, 240 k-points, bands at 212 k-points): 21 s on 16 vCPUs (Intel Xeon).", "r²SCAN single point with density of states (12 atoms, 108 k-points, 864-point k-mesh for the density of states): 19 s on 16 vCPUs (Intel Xeon).", "r²SCAN+SOC single point with density of states (12 atoms, 108 k-points, 864-point k-mesh for the density of states): 45 s on 16 vCPUs (Intel Xeon).", "Together these used 49 vCPU-minutes."]}}